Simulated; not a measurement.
{"formula": "Ru2VGe", "space_group": "Fm-3m", "property": "relaxed structure and ground state", "method": {"name": "RPBE", "program": "dft", "in_general": "The crystal is relaxed with density functional theory in a plane-wave PAW code, using RPBE, a GGA functional, with spin. DFT starts from a learned potential's guess (PET-MAD or PET-OMat) where that lies near the starting structure, and from the starting structure too where the guess goes far. A few collinear magnetic orders are tried wherever a moment survives, and the relaxation keeps the starting symmetry unless such an order lowers it. All this is at 0 K, for perfectly ordered crystals, without zero-point energy, spin–orbit coupling, a Hubbard U or long-range dispersion forces."}, "structure": {"cell": {"a": 6.061}, "sites": [["Ru", "8c", 0.25, 0.25, 0.25], ["V", "4a", 0, 0, 0], ["Ge", "4b", 0.5, 0.5, 0.5]], "relaxed_in": "RPBE", "starting_structure": "a calculated one from the Materials Project", "before_relaxation": {"space_group": "Fm-3m", "cell": {"a": 5.99}, "sites": [["Ru", "8c", 0.25, 0.25, 0.25], ["V", "4a", 0, 0, 0], ["Ge", "4b", 0.5, 0.5, 0.5]]}}, "values": {"volume_Å3_per_atom": 13.91, "density_g_per_cm3": 9.72, "formation_energy_eV_per_atom": -0.339, "band_gap_eV": 0.0, "magnetic_order": "ferromagnetic", "net_spin_moment_μB_per_formula_unit": 1.0, "largest_atomic_spin_moment_μB": 1.0}, "notes_on_the_results": {"notes": ["Relaxed Ru₂VGe: space group Fm-3m, 4 atoms in the primitive cell, 13.91 Å³ per atom, 9.72 g/cm³", "Neighbours: Ru has 4 Ge at 2.62 Å, 4 V at 2.62 Å and 6 Ru at 3.03 Å. V has 8 Ru at 2.62 Å and 6 Ge at 3.03 Å. Ge has 8 Ru at 2.62 Å and 6 V at 3.03 Å.", "Formation energy: −0.339 eV per atom, from hcp Ru (space group P6_3/mmc), bcc V (space group Im-3m) and Ge (space group Fd-3m).", "Magnetism: ferromagnetic, with a net moment of 1.00 μB per formula unit (μ₀M = 0.210 T). The moments within atomic spheres, whose radii are about 0.4 of each atom's shortest bond and so grow with it, are Ru −0.06, V 1.00 μB.", "This is the lowest state found from six collinear starts. On the structure relaxed from parallel spins, rougher runs with fewer k-points give the states these energies in meV per V, by the share of V–V pairs that are opposed: parallel, 0; 2/3 at 4.29 Å and none at 6.06 Å, +3.9; 1/3 at 4.29 Å and 1/3 at 6.06 Å, +12.6; 2/3 at 4.29 Å and 1/3 at 6.06 Å, +23. With each relaxed and with the full k-points, the best other state lies 4.8 meV per V higher. The list leaves out further states, from +31 up.", "Band gap (RPBE): none, so it is a metal. The density of states at the Fermi level, averaged over about 0.1 eV, is 0.72 per eV per atom. Its spin polarisation is 99%, in favour of the majority spin. It is on the verge of being a half-metal, and isn't counted as one: the minority spin has a gap of 0.17 eV, with the Fermi level within 0.05 eV of its lower edge."]}, "run_times": {"this_calculation": ["The learned potential PET-OMat, first guess at the structure, which DFT may not use (4 atoms): 8 s on 4 vCPUs (Intel Xeon).", "RPBE single point, 7 runs: from 3 s (4 atoms, 6×6×6 k-mesh, spin-polarised) to 22 s (16 atoms, 128 k-points, spin-polarised, light settings) on 4 vCPUs, summing to 59 s.", "RPBE single point (8 atoms, 2,048 k-points, spin-polarised): 12 s on 16 vCPUs (AMD EPYC).", "RPBE relaxation, 2 runs (4 atoms, spin-polarised): 6 s (9×9×9 k-mesh, 5 steps) and 25 s (16×16×16 k-mesh, 4 steps) on 4 vCPUs.", "RPBE relaxation (8 atoms, 2,048 k-points, spin-polarised, 4 steps): 19 s on 16 vCPUs (AMD EPYC).", "RPBE single point with band energies, 3 runs (4 atoms, 16×16×16 k-mesh, spin-polarised): from 6 s (bands at 12 k-points) to 8 s (bands at 132 k-points) on 4 vCPUs (AMD EPYC), summing to 20 s.", "Together these used 16 vCPU-minutes."]}}